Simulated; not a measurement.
{"formula": "Y6PSe3S2", "space_group": "C2/m", "property": "relaxed structure and formation energy", "method": {"name": "r²SCAN", "program": "dft", "known_error": "On compounds other than oxides and halides in our tests, it missed measured formation enthalpies by 0.06 eV per atom and volumes by 1.6% on average. Its competing phases and elements may have used one too. Put on one zero, their energies agreed within 0.13 meV per atom in nine of ten, but about one magnetic run in fifty ended in another state."}, "notes": ["A learned potential took the relaxation's first steps, and DFT finished it. No distortion of lower symmetry was looked for, except any that an order of spins or orbitals brings, so the crystal may be unstable against one.", "The hull is built from a list of measured and predicted phases of these elements, in the same method. Most of those were relaxed by a learned potential and then loosely by DFT, which in a few left the potential's cell as it was.", "In our tests the cohesive energies of 22 transition metals missed by 0.4 eV per atom on average, and a compound carries its elements' errors in proportion.", "The states at the Fermi level are averaged over about 0.1 eV.", "A label such as Y1 counts that element's sites, in the structure's order.", "The formation energy is relative to hcp Y (ferromagnetic in r²SCAN, unlike the real metal; the moments lower that metal by about 40 meV per Y atom), black P (measured enthalpies usually start from red P or else from white P, which lies higher), trigonal Se and orthorhombic S₈.", "Our list of phases has no other structure of this formula, so none was compared."], "structure": {"cell": {"a": 6.908, "b": 11.963, "c": 7.029, "beta": 109.11}, "sites": [["Y", "4i", 0.253, 0, 0.7746], ["Y", "8j", 0.2392, 0.1638, 0.2258], ["P", "2a", 0, 0, 0], ["Se", "2d", 0, 0.5, 0.5], ["Se", "4h", 0, 0.1677, 0.5], ["S", "4g", 0, 0.3332, 0]], "relaxed_in": "r²SCAN", "before_relaxation": {"source": "a calculated one from the Alexandria database", "space_group": "C2/m", "cell": {"a": 6.922, "b": 11.99, "c": 7.057, "beta": 109.05}, "sites": [["Y", "4i", 0.2533, 0, 0.7746], ["Y", "8j", 0.2393, 0.1641, 0.2253], ["P", "2a", 0, 0, 0], ["Se", "2d", 0, 0.5, 0.5], ["Se", "4h", 0, 0.1677, 0.5], ["S", "4g", 0, 0.3334, 0]]}}, "values": {"formation_energy_eV_per_atom": -2.128, "energy_above_hull_meV_per_atom": 0, "cohesive_energy_eV_per_atom": 5.59, "band_gap_eV": 0.0, "states_at_fermi_level_per_eV_per_atom": 0.37, "unenhanced_sommerfeld_coefficient_mJ_per_K2_per_mol_of_atoms": 0.88, "density_g_per_cm3": 5.24, "volume_Å3_per_atom": 22.87, "magnetic_order": "none", "dimensions_of_bonding": 3, "is_polar": false, "nearest_neighbours_Å": {"Y–P": 2.72, "Y–S": 2.76, "Y–Se": 2.92}, "neighbours": {"Y1": "1 P at 2.72 Å, 2 S at 2.76 Å and 3 Se (2 at 2.93 and 1 at 2.97 Å) [YPS₂Se₃ octahedron, angles 85 to 93°]", "Y2": "1 P at 2.72 Å, 2 S at 2.76 Å and 3 Se (2 at 2.92 and 1 at 2.96 Å) [YPS₂Se₃ octahedron, angles 85 to 93°]", "P": "6 Y at 2.72 Å", "Se1": "6 Y (4 at 2.92 and 2 at 2.97 Å)", "Se2": "6 Y (2 at 2.92, 2 at 2.93 and 2 at 2.96 Å)", "S": "6 Y at 2.76 Å"}, "shortest_distances_of_other_pairs_Å": {"Y–Y": 3.76}, "lowest_mixture_of_other_formulas": [{"formula": "Y8PSe4S3", "space_group": "R-3m", "share_of_atoms": 0.667, "formation_energy_eV_per_atom": -2.133, "structure_is_from": "Alexandria"}, {"formula": "Y4PSe2S", "space_group": "P2/m", "share_of_atoms": 0.333, "formation_energy_eV_per_atom": -2.11, "structure_is_from": "Alexandria"}], "energy_above_that_mixture_meV_per_atom": -3}, "notes_on_the_results": {"notes": ["Through its 1 P, 3 Se and 2 S, each Y shares edges with 12 Y, and corners with 6 Y (Y–P/S/Se–Y 178 to 180°).", "The relaxed crystal is itself among the listed phases, one from Alexandria.", "No lower state came from starting with parallel spins."]}, "run_times": {"relaxation_and_ground_state": ["The learned potential PET-MAD, first guess at the structure, which DFT may not use (12 atoms): 14 s on 4 vCPUs (AMD EPYC).", "r²SCAN single point, 2 runs (12 atoms): 18 s (5×5×5 k-mesh, light settings) and 20 s (32 k-points, spin-polarised) on 4 vCPUs (AMD EPYC).", "r²SCAN single point, 3 runs (12 atoms): from 10 s (5×5×5 k-mesh, spin-polarised, light settings) to 13 s (7×7×7 k-mesh) on 16 vCPUs (AMD EPYC), summing to 34 s.", "r²SCAN relaxation, 2 runs (12 atoms): 14 s (160 k-points, 4 steps) and 14 s (7×7×7 k-mesh, 3 steps) on 16 vCPUs (AMD EPYC).", "r²SCAN single point with band energies (12 atoms, 192 k-points, bands at 244 k-points): 21 s on 16 vCPUs (AMD EPYC).", "Together these used 26 vCPU-minutes."]}}